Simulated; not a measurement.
{"formula": "K2Cu(C2O4)2·4H2O", "space_group": "P2_1/c", "property": "orbital make-up of the electronic states", "method": {"name": "r²SCAN+U+rVV10 (U = 3 eV on Cu), with Löwdin's projections of the states", "program": "our DFT code", "known_error": "In our tests on eleven compounds of Cr to Ni, VASP's U, which acts on other orbitals than our DFT code's, gave the d states 1 to 9 points more of the valence edge, in one made the lowest empty state another band's, and moved the d states' centre up by up to 0.4 eV and the anion's p down by up to 0.6 in the five where those were compared, while another choice of orbitals often changes a share by 10 to 60% of itself."}, "notes": ["Our DFT code projects the states on free atoms' orbitals, made orthogonal by Löwdin's method, and our own script averages over energy, so counts and shares are approximate.", "A shell's centre is the mean energy of the middle 80% of its filled states, over all its element's atoms, and its marks are the means around their 10% and 90% points. Its count includes its share of the bonds, so a formally empty shell has one too.", "Energies are from the valence-band top, and states are counted down to −12 eV, or −17 for K 3p. A shell may have gaps between its marks, so its centre is a mean and needn't be a level. Weight in a distant band can pull a mark far out, and the centre too.", "The U lowers the filled states of the shell that it acts on and raises the empty ones, so these figures depend on its size.", "The shares of the highest filled and the lowest empty state are means over any states that are degenerate with them. Those within 0.3 eV can differ, since a flatter band nearby can outweigh that state.", "The rest of the states lies in shells that aren't named, such as most elements' outer s, or in no orbital, as between the atoms. Most metals' empty p shells aren't projected on, so their neighbours' counts and shares take in part of that weight.", "The remaining notes are on the crystal's structure and ground state.", "In our tests on ten oxides and oxychlorides of divalent Cu, the gap in r²SCAN with a U missed measured ones by 0.4 eV on average, and was from 1.0 too narrow to 0.4 too wide.", "r²SCAN+U+rVV10 can choose the wrong magnetic order, or give one to a crystal that really has none."], "caution": "Some of these results are doubtful; see the notes after them.", "structure": {"cell": {"a": 3.608, "b": 14.604, "c": 11.073, "beta": 105.7}, "sites": [["K", "4e", 0.2568, 0.136, 0.5115], ["Cu", "2a", 0, 0, 0], ["H", "4e", 0.1754, 0.7126, 0.3378], ["H", "4e", 0.3544, 0.6815, 0.4722], ["H", "4e", 0.4692, 0.1292, 0.2588], ["H", "4e", 0.4725, 0.7324, 0.2007], ["C", "4e", 0.0534, 0.5226, 0.7474], ["C", "4e", 0.2244, 0.0973, 0.8245], ["O", "4e", 0.1362, 0.5193, 0.8625], ["O", "4e", 0.1785, 0.0323, 0.1765], ["O", "4e", 0.1887, 0.7288, 0.424], ["O", "4e", 0.3033, 0.0921, 0.9446], ["O", "4e", 0.359, 0.1543, 0.7664], ["O", "4e", 0.347, 0.6724, 0.1902]], "relaxed_in": "r²SCAN+U+rVV10 (U = 3 eV on Cu)", "starting_structure": "a calculated one from the Materials Project"}, "values": {"filled_shells": {"K 3p": {"electrons_per_atom": 6.0, "centre_eV": -10.87, "lower_mark_eV": -11.1, "upper_mark_eV": -10.7}, "Cu 3d": {"electrons_per_atom": 9.2, "centre_eV": -3.32, "lower_mark_eV": -5.6, "upper_mark_eV": -1.5}, "H 1s": {"electrons_per_atom": 0.4, "centre_eV": -6.63, "lower_mark_eV": -7.7, "upper_mark_eV": -3.7}, "C 2p": {"electrons_per_atom": 1.9, "centre_eV": -6.56, "lower_mark_eV": -10.9, "upper_mark_eV": -2.8}, "O 2p": {"electrons_per_atom": 4.8, "centre_eV": -3.5, "lower_mark_eV": -7.4, "upper_mark_eV": -0.9}}, "shares_within_0.3_eV_of_the_valence_band_top_percent": {"O 2p": 82, "Cu 3d": 16, "the rest": 2}, "shares_within_0.3_eV_of_the_conduction_band_bottom_percent": {"Cu 3d": 65, "O 2p": 31, "C 2p": 1, "the rest": 4}, "shares_of_the_highest_filled_state_percent": {"O 2p": 83, "Cu 3d": 15, "the rest": 2}, "shares_of_the_lowest_empty_state_percent": {"Cu 3d": 65, "O 2p": 30, "C 2p": 1, "the rest": 4}, "other_spins_edge_below_the_valence_band_top_eV": 0.36, "other_spins_edge_above_the_conduction_band_bottom_eV": 0.92, "top_and_bottom_have_opposite_spins": true}, "ground_state": {"method": "r²SCAN+U+rVV10", "program": "our DFT code", "energy_above_hull_meV_per_atom": 49, "magnetic_order": "ferromagnetic", "kind_of_order_is_decided_in_this_method": false}, "notes_on_the_results": {"notes": ["What a shell has below the lowest energy that is counted, as in the 2s bands of N, O and F, is left out, so its count can be short. That limit may run through a band here, so the marks and centres of C 2p may depend on it.", "The highest energy at which K 3p holds most of the states is −10.68 eV, with no empty range between that and the next filled states.", "The remaining notes are on the crystal's structure and ground state.", "The lowest calculated mixture of competing phases rests on the fitted energy of Cu, with which that metal's compounds are usually off by 0.1 eV for each of its atoms, and seldom by over 0.3. Alloys and other metal-rich compounds of Cu are left out in r²SCAN+U+rVV10, and one of them might lower the mixture.", "The magnetic order is undecided, since the lowest states are too close to rank with confidence.", "The electrons with a U may settle in several states, and this is the lowest that a search found in this cell."]}, "run_times": {"this_property": ["Our DFT code, r²SCAN+U+rVV10 single point with density of states (54 atoms, 63 k-points, 360-point k-mesh for the density of states, spin-polarised): 5.3 min on 16 vCPUs (AMD EPYC)."]}}